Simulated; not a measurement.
{"formula": "Rh4Sn3Si", "space_group": "Pm", "property": "plasma frequency and Fermi velocity", "method": {"name": "r²SCAN", "program": "The DFT code and BoltzTraP2 26.3.1", "known_error": "In our tests on 28 metals, its plasma frequencies missed the measured ones by 13% in the median and were mostly too high, most of all in the magnets Fe and FeSn, at 1.7 and 2.6 times the measured."}, "notes": ["BoltzTraP2 interpolated the bands from 399 irreducible k-points. The sums over the Fermi surface are at 300 K, without spin–orbit coupling. The plasma frequency is Drude's, unscreened. All electrons are taken to have one mean free path λ, which isn't calculated. Correlations that make electrons heavier are left out."], "structure": {"cell": {"a": 5.804, "b": 3.718, "c": 6.532, "beta": 90.37}, "sites": [["Rh", "1a", 0, 0, 0], ["Rh", "1a", 0.4681, 0, 0.9427], ["Rh", "1b", 0.0044, 0.5, 0.4767], ["Rh", "1b", 0.4778, 0.5, 0.5547], ["Sn", "1a", 0.284, 0, 0.32], ["Sn", "1a", 0.7768, 0, 0.6552], ["Sn", "1b", 0.7035, 0.5, 0.1631], ["Si", "1b", 0.2018, 0.5, 0.8294]], "relaxed_in": "r²SCAN", "starting_structure": "a calculated one from the Open Quantum Materials Database"}, "values": {"plasma_frequency_eV": 4.7, "rms_fermi_velocity_1e5_m_per_s": 6.27, "resistivity_times_mean_free_path_1e-16_ohm_m2": 14.8, "lowest_plasma_frequency_eV": 2.53, "highest_plasma_frequency_eV": 5.93, "resistivity_times_mean_free_path_along_best_axis_1e-16_ohm_m2": 9.28, "resistivity_times_mean_free_path_along_worst_axis_1e-16_ohm_m2": 46.1}, "ground_state": {"method": "r²SCAN", "program": "dft", "energy_above_hull_meV_per_atom": 77, "magnetic_order": "none"}, "notes_on_the_results": {"notes": ["The plasma frequency is 5.93 eV along b, 4.97 along c and 2.53 along a, with a root mean square of 4.70. On their own k-mesh, these sums have 0.38 states per eV and atom at the Fermi level.", "The resistivity times λ is 9.28 × 10⁻¹⁶ Ω m² along b, 13.6 along c and 46.1 along a, with a harmonic mean of 14.8."]}, "run_times": {"this_property": ["r²SCAN single point with band energies, 3 runs (8 atoms, 320 k-points): from 14 s (bands at 399 k-points) to 21 s (bands at 320 k-points) on 16 vCPUs (AMD EPYC), summing to 50 s.", "BoltzTraP2, band interpolation and Boltzmann transport, 2 runs (8 atoms, 4 bands): 5 s (145 irreducible k-points) and 7 s (399 irreducible k-points) on 4 vCPUs (Intel Xeon).", "Together these used 14 vCPU-minutes."]}}